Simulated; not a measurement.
{"formula": "Gd2Ti2O5S2", "space_group": "I4/mmm", "property": "relaxed structure and formation energy", "method": {"name": "r²SCAN", "program": "dft", "known_error": "On oxides and halides in our tests, it missed measured formation enthalpies by 0.07 eV per atom and volumes by 1% on average. Its competing phases and elements may have used any of our builds. Put on one zero, their energies agreed within 0.13 meV per atom in nine of ten, but about one magnetic run in fifty ended in another state."}, "notes": ["A learned potential took the relaxation's first steps, and DFT finished it. No distortion of lower symmetry was looked for, except any that an order of spins or orbitals brings, so the crystal may be unstable against one.", "The hull is built from a list of measured and predicted phases of these elements, in the same method. Most of those were relaxed by a learned potential and then loosely by DFT, which in a few left the potential's cell as it was.", "In our tests the cohesive energies of 22 transition metals missed by 0.4 eV per atom on average, and a compound carries its elements' errors in proportion.", "A label such as O1 counts that element's sites, in the structure's order.", "Our list of phases has no other structure of this formula, so none was compared.", "Its gap is called direct or indirect in the zone of the magnetic cell, which is twice as large as the crystal's primitive cell and folds its bands.", "The gap in r²SCAN is typically 20 to 30% too narrow, by our tests.", "r²SCAN can choose the wrong magnetic order, or give one to a crystal that really has none."], "structure": {"cell": {"a": 3.795, "c": 23.057}, "sites": [["Gd", "4e", 0, 0, 0.3339], ["Ti", "4e", 0, 0, 0.0779], ["O", "2a", 0, 0, 0], ["O", "8g", 0, 0.5, 0.098], ["S", "4e", 0, 0, 0.2041]], "relaxed_in": "r²SCAN", "before_relaxation": {"source": "a calculated one, made by putting other elements into a structure from the Materials Project or the Crystallography Open Database and relaxing it with the learned potential PET-OMat", "space_group": "I4/mmm", "cell": {"a": 3.82, "c": 23.141}, "sites": [["Gd", "4e", 0, 0, 0.3335], ["Ti", "4e", 0, 0, 0.0784], ["O", "2a", 0, 0, 0], ["O", "8g", 0, 0.5, 0.0988], ["S", "4e", 0, 0, 0.2044]]}}, "values": {"formation_energy_eV_per_atom": -3.169, "energy_above_hull_meV_per_atom": 0, "cohesive_energy_eV_per_atom": 6.58, "band_gap_eV": 1.16, "gap_is_direct": true, "least_direct_gap_eV": 1.16, "density_g_per_cm3": 5.54, "volume_Å3_per_atom": 15.1, "magnetic_order": "antiferromagnetic", "kind_of_order_is_decided_in_this_method": true, "net_moment_μB_per_formula_unit": 0.0, "dimensions_of_bonding": 3, "is_polar": false, "nearest_neighbours_Å": {"Ti–O": 1.8, "Gd–O": 2.46, "Gd–S": 2.82}, "neighbours": {"Gd": "4 O at 2.46 Å and 5 S (4 at 2.82 and 1 at 2.99 Å)", "Ti": "5 O (1 at 1.80 and 4 at 1.95 Å) and 1 S at 2.91 Å [TiO₅S octahedron, uneven bonds, angles 76 to 104°]", "O1": "2 Ti at 1.80 Å (180° apart)", "O2": "2 Ti at 1.95 Å (153° apart) and 2 Gd at 2.46 Å", "S": "5 Gd (4 at 2.82 and 1 at 2.99 Å) and 1 Ti at 2.91 Å"}, "shortest_distances_of_other_pairs_Å": {"Gd–Ti": 3.37, "Ti–Ti": 3.59, "Gd–Gd": 3.8}, "lowest_mixture_of_other_formulas": [{"formula": "TiO2", "space_group": "I4_1/amd", "share_of_atoms": 0.545, "formation_energy_eV_per_atom": -3.326, "structure_is_from": "the Materials Project"}, {"formula": "Gd2S3", "space_group": "Pnma", "share_of_atoms": 0.227, "formation_energy_eV_per_atom": -2.356, "structure_is_from": "the Materials Project"}, {"formula": "Gd2O2S", "space_group": "P-3m1", "share_of_atoms": 0.227, "formation_energy_eV_per_atom": -3.422, "structure_is_from": "the Materials Project"}], "energy_above_that_mixture_meV_per_atom": -42}, "measured": ["Measured: band gap 1.88 eV (powder, diffuse reflectance edge).", "Measured: optical gap 2.1 eV."], "notes_on_the_results": {"notes": ["Through its 4 O and 5 S, Gd shares faces with 4 Gd and 4 Ti, edges with 4 Gd, and corners with 4 Gd and 1 Ti. Through its 5 O and 1 S, Ti shares faces with 4 Gd, and corners with 1 Gd and 5 Ti (Ti–O–Ti 153 to 180°).", "The formation energy is relative to ferromagnetic hcp Gd, ω-Ti (lower in r²SCAN than its usual form), O₂ molecules and orthorhombic S₈.", "The TiO₂ in the mixture lies 14 meV per atom below its usual form, which is in space group P4_2/mnm (COD 9001681).", "The relaxed crystal is itself among the listed phases, one built by analogy with a form of Sm₂Ti₂O₅S₂."]}, "run_times": {"relaxation_and_ground_state": ["r²SCAN single point, 8 runs (spin-polarised): from 5 s (11 atoms, 49 k-points, light settings) to 73 s (22 atoms, 196 k-points) on 4 vCPUs, summing to 3.0 min.", "r²SCAN single point (22 atoms, 36 k-points, spin-polarised, light settings): 8 s on 16 vCPUs (AMD EPYC).", "r²SCAN relaxation (11 atoms, 72 k-points, spin-polarised, 6 steps): 13 s on 4 vCPUs (Intel Xeon 6975P-C).", "r²SCAN single point, 4 runs (22 atoms, 36 k-points, spin-polarised, light settings): 22 to 42 s each on 4 vCPUs (Intel Xeon), summing to 2.0 min.", "r²SCAN single point with band energies, 2 runs (22 atoms, 196 k-points, spin-polarised): 38 s (bands at 10 k-points) and 51 s (bands at 75 k-points) on 16 vCPUs (AMD EPYC).", "Together these used 47 vCPU-minutes."]}}